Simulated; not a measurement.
{"formula": "C3Se2Cl4", "space_group": "P2_1/m", "property": "effective masses", "method": {"name": "r²SCAN+rVV10 without spin–orbit coupling or phonons, as the bare bands' conductivity masses, averaged over each edge's carriers at 300 K", "program": "The DFT code and BoltzTraP2 26.3.1", "known_error": "We have no test on crystals of molecules, whose masses depend strongly on the functional, and whose real carriers often hop as small polarons."}, "notes": ["A carrier's mass is the harmonic mean over directions.", "The distance to the next band is the least at one k-point, among the states within 0.1 eV of the edge.", "Coordinates of k are in the reciprocal axes of the conventional cell."], "caution": "Some of these results are doubtful; see the notes after them.", "values": {"electron_mass_mₑ": 2.7, "electron_masses_by_direction_mₑ": {"along b": 1.9, "at 5° from the normal to the ab plane": 1.9, "at 5° from a": 16}, "electron_density_of_states_mass_mₑ": 4.2, "effective_density_of_conduction_states_at_300_K_per_cm3": 2.2e+20, "conduction_bottom_at": "zone-boundary point k = (0.5, 0, −0.5)", "distance_to_the_next_conduction_band_eV": 0.16, "hole_mass_mₑ": 1.4, "hole_masses_by_direction_mₑ": {"along b": 0.53, "at 2° from [101]": 3.9, "at 27° from [10−1]": 23}, "hole_density_of_states_mass_mₑ": 6.9, "effective_density_of_valence_states_at_300_K_per_cm3": 4.6e+20, "valence_top_at": "near k = (0.12, 0.4, 0.4)", "distance_to_the_next_valence_band_eV": 0.0}, "structure": {"cell": {"a": 5.323, "b": 8.58, "c": 8.321, "beta": 91.19}, "sites": [["C", "2e", 0.1192, 0.25, 0.3253], ["C", "4f", 0.0213, 0.1103, 0.2661], ["Se", "4f", 0.248, 0.6136, 0.879], ["Cl", "2e", 0.3349, 0.25, 0.9028], ["Cl", "2e", 0.3554, 0.25, 0.4687], ["Cl", "4f", 0.1521, 0.5616, 0.318]], "relaxed_in": "r²SCAN+rVV10", "starting_structure": "a calculated one from the Materials Cloud three-dimensional crystals database, as copied in the data set Massive Atomic Diversity"}, "ground_state": {"method": "r²SCAN+rVV10", "program": "dft", "energy_above_hull_meV_per_atom": 258, "magnetic_order": "none"}, "notes_on_the_results": {"notes": ["A check of the slopes at some points suggests that the interpolation makes the holes about 10% too light.", "The remaining notes are on the crystal's structure and ground state.", "In our tests on crystals of molecules, so narrow a gap in r²SCAN+rVV10 was typically 25 to 40% narrower than HSE06's, which may itself be too narrow."]}, "run_times": {"this_property": ["r²SCAN+rVV10 single point with band energies, 6 runs (18 atoms, 24 k-points): from 9 s (bands at 48 k-points) to 33 s (bands at 320 k-points) on 16 vCPUs, summing to 2.5 min.", "r²SCAN+rVV10 single point with band energies (18 atoms, 24 k-points, bands at 1 k-point): 12 s on 4 vCPUs (Intel Xeon).", "BoltzTraP2, band interpolation and Boltzmann transport (18 atoms, 8 bands, 796 irreducible k-points): 25 s on 4 vCPUs (AMD EPYC).", "Together these used 42 vCPU-minutes."]}}